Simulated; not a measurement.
{"formula": "AgBi5Nb4O18", "space_group": "Cm", "property": "band gap under pressure", "method": {"name": "r²SCAN, from cells of slightly less and more volume with the shape and atoms relaxed, at 0 K", "program": "dft", "known_error": "In our tests of r²SCAN on nine mostly stiff crystals without moments, the gap's dE/d ln V was on average 1.0 eV from the measured one and its dE/dP 7 meV per GPa, though a soft crystal's error per GPa can be many times that."}, "notes": ["The slopes leave out spin–orbit coupling, which can change them.", "The remaining notes are on the crystal's structure and ground state.", "r²SCAN puts Cu's and Ag's filled d levels too high, so such a compound's gap is typically 0.8 to 1.5 eV too narrow, and can close.", "With spin–orbit coupling a gap in r²SCAN is usually too narrow, so it needn't be nearer the real one than the gap without."], "caution": "Some of these results are doubtful; see the notes after them.", "values": {"gap_slope_with_pressure_meV_per_GPa": null, "gap_slope_with_log_volume_eV": null, "least_direct_gap_slope_with_log_volume_eV": null, "hydrostatic_bulk_modulus_GPa": 66.5}, "structure": {"cell": {"a": 5.502, "b": 25.062, "c": 5.548, "beta": 90.82}, "sites": [["Ag", "2a", 0.0002, 0, -0.0003], ["Bi", "2a", 0.4825, 0, 0.538], ["Bi", "4b", 0.0414, 0.3008, 0.5609], ["Bi", "4b", 0.4865, 0.2999, 0.0598], ["Nb", "4b", 0.0022, 0.0837, 0.4867], ["Nb", "4b", 0.5, 0.0849, 0.9927], ["O", "2a", 0.0877, 0, 0.4424], ["O", "2a", 0.4477, 0, 0.9347], ["O", "4b", 0.0815, 0.3434, 0.9502], ["O", "4b", 0.222, 0.0917, 0.1744], ["O", "4b", 0.2238, 0.4317, 0.2484], ["O", "4b", 0.2465, 0.2506, 0.2743], ["O", "4b", 0.2783, 0.2494, 0.7763], ["O", "4b", 0.2974, 0.4339, 0.7417], ["O", "4b", 0.3153, 0.0841, 0.6621], ["O", "4b", 0.4452, 0.343, 0.4717]], "relaxed_in": "r²SCAN", "starting_structure": "a calculated one from the Materials Project"}, "ground_state": {"method": "r²SCAN", "program": "dft", "energy_above_hull_meV_per_atom": 10, "band_gap_eV": 2.48, "band_gap_with_spin_orbit_eV": 2.25, "magnetic_order": "none"}, "notes_on_the_results": {"notes": ["With 2% less and more volume (steps of 0.02 in ln V), and the shape and atoms relaxed, the pressure changes by +1.41 and −1.25 GPa, which is a bulk modulus of 66.5 GPa. Each 1% of volume changes a by 0.25%, b by 0.38% and c by 0.37%, and the angles too.", "The r²SCAN gap changes by −100 meV when squeezed and by +88 meV when stretched. Those make no single slope. The squeezed side alone gives a dE/d ln V of 4.98 eV and the stretched side 4.40, and neither counts as a result.", "The least direct gap changes by −94 meV when squeezed and by +68 meV when stretched. Those make no single slope. The squeezed side alone gives a dE/d ln V of 4.68 eV and the stretched side 3.40, and neither counts as a result."]}, "run_times": {"this_property": ["r²SCAN relaxation in a fixed cell, 9 runs (28 atoms, 100 k-points): from 64 s (6 steps) to 2.4 min (8 steps) on 16 vCPUs (Intel Xeon), summing to 16 min.", "r²SCAN single point with band energies, 3 runs (28 atoms, 36 k-points, bands at 36 k-points): 29 to 42 s each on 16 vCPUs (Intel Xeon), summing to 1.9 min.", "Together these used 4.8 vCPU-hours."]}}